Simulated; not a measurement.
{"fragment": "cyclo[C(CH2CH3)CH2CH2CH2CH]", "formula": "C7H12", "face": "Mo(110)", "about": "Part of a network of reactions for the thermal atomic layer deposition of Mo on itself. The slab was cut from the crystal at rev-vdW-DF2's lattice (a = 3.149 Å), and is 6.7 Å thick, with its lowest 50% of atoms held. In rev-vdW-DF2's tests of this slab with Cl, CO and an adatom, a finer k-mesh than the energies' moved an energy of adsorption by up to 0.03 eV (1.5%), a wider cell (where the site was the same) by 0.02 eV (0.8%), and more held layers by 0.02 eV (0.9%), where the percentages are of those energies' mean size. ", "method": "Plane-wave PAW DFT. rev-vdW-DF2 made the structures and vibrations, from starts that learned potentials proposed, and r²SCAN+rVV10, optB88-vdW and RPBE are single points on those structures. optB88-vdW is close kin to rev-vdW-DF2, so their agreement shows little, and RPBE has no dispersion, so it binds large fragments too weakly. A star marks what is adsorbed. Each fragment is alone in its cell on a clean face, where a film that grows is crowded and rough. Energies are electronic, with no zero-point energy unless they say so. The slab is Mo64, with its lowest 32 atoms held, in a cell of 1.12 nm² by 25 Å, with a dipole correction. Its k-mesh is 2×2 shifted for structures and 3×3 for energies, which are extrapolated from a Gaussian smearing of 0.2 eV. Each energy had a search for lower electronic states. rev-vdW-DF2's also tested for a magnet, and the other methods have spin only where it found one. Free molecules and solids were relaxed in rev-vdW-DF2 too, in cells and meshes of their own, and each method has one cutoff for them and the slab. Atoms count as bonded within 1.22 times the sum of their covalent radii plus 0.1 Å, and hollows of different stacking aren't told apart. Wavenumbers are with the slab held still, so by the reduced mass the stretch of a bond to one of its atoms is too low, by up to about half where that atom is much the lighter.", "search": "The learned potential PET-MAD relaxed 112 starts, which were made by docking it at random sites. It then tried 96 changes to the lowest. Another learned potential relaxed 144 more starts. DFT relaxed 5 of the proposed structures.", "known_errors": ["Against 9 binding energies of H, O and small molecules on Ru, Rh and Ir, derived from measurements, the mean absolute error was 0.33 eV (29% of the mean size) in rev-vdW-DF2, 0.49 (43%) in r²SCAN+rVV10, 0.33 (29%) in optB88-vdW and 0.29 (25%) in RPBE. In rev-vdW-DF2, all of them were too strong. RPBE's error is mostly that of NH₃ and two alkanes, which it binds too weakly or not at all. In rev-vdW-DF2, 7 differences between them of over 0.2 eV (0.61 on average) were 25% off, and 100% had the right sign. So rev-vdW-DF2 missed our pass mark (0.2 eV and 25%, with differences under 50% off and 85% right in sign). Trends between faces are barely tested. No measured case had a halogen, a precursor or a large ligand, or was on Mo or a compound.", "A random 75 early fragments were searched again, about three times as hard and from another seed. In rev-vdW-DF2 that found a state over 0.1 eV lower (3% of a mean formation energy) in 6 of them, by at most 0.8 eV. The larger ones among them had had about 50 to 65 starts on PET-MAD, where later ones have 112."], "first_starts_that_became_something_else_on_PET-MAD": {"cyclo[C(CH2CH3)CCH2CH2CH2]* + H*": 3}, "adsorption_energy_eV": {"reaction": "cyclo[C(CH2CH3)CH2CH2CH2CH](g) → cyclo[C(CH2CH3)CH2CH2CH2CH]*", "rev-vdW-DF2": -1.71, "r²SCAN+rVV10": -1.97, "optB88-vdW": -1.62, "RPBE": 0.04, "range": "2.01 eV, 151% of their mean size (0.35 eV without RPBE)", "signs": "differ, but only by RPBE's"}, "formation_energy_eV": {"reaction": "7 CH4(g) → cyclo[C(CH2CH3)CH2CH2CH2CH]* + 8 H2(g)", "rev-vdW-DF2": 4.18, "r²SCAN+rVV10": 4.69, "optB88-vdW": 4.26, "RPBE": 6.83, "range": "2.65 eV, 53% of their mean size (0.51 eV without RPBE)", "signs": "agree"}, "desorption": {"about": "Whole, by detailed balance with an ideal gas, assuming that every collision sticks with no barrier, on 15 sites a nm². It may react sooner. The adsorbate's atoms vibrate harmonically on a rigid slab, with imaginary modes and those under 50 cm⁻¹ raised to that, which understates the entropy of what is loosely bound.", "°C": [200, 300, 400], "rev-vdW-DF2_zero_point_change_on_adsorbing_eV": -0.11, "free_energy_of_adsorption_at_10_Pa_eV": {"rev-vdW-DF2": [-0.38, -0.09, 0.21], "r²SCAN+rVV10": [-0.64, -0.35, -0.05], "optB88-vdW": [-0.29, 0.0, 0.29]}, "log10_rate_constant_per_s": {"rev-vdW-DF2": [-0.1, 3.1, 5.4], "r²SCAN+rVV10": [-2.9, 0.8, 3.4], "optB88-vdW": [0.8, 3.9, 6.0], "range": [3.7, 3.1, 2.6]}, "unbound_at_this_structure_or_too_weakly_bound_for_a_rate_in": ["RPBE"]}, "in_rev-vdW-DF2": {"bonded": "H to 1 Mo (×3); C to 1 Mo (×2); C to 3 Mo", "bonds_to_the_slab_Å": {"H6–Mo(s)": [2.1], "C8–Mo(s)": [2.22], "C9–Mo(s)": [2.35, 2.39, 2.47], "H10–Mo(s)": [2.07], "C11–Mo(s)": [2.55], "H12–Mo(s)": [2.08]}, "own_bonds_Å": {"C1–C5": 1.52, "C5–C8": 1.52, "C8–C9": 1.52, "C9–H10": 1.15, "C9–C11": 1.54, "C11–H12": 1.15, "C11–C14": 1.54, "C8–C17": 1.54, "C14–C17": 1.53}, "bader_charge_e": -0.75, "bader_charges_e": {"C1": 0.02, "C5": 0.04, "C8": -0.21, "C9": -0.42, "C11": -0.03, "C14": 0.04, "C17": 0.04}, "work_function_eV": {"clean": 4.84, "with_it": 3.92}, "d_band_centre_of_the_bonded_atoms_when_clean_eV": -0.21, "largest_move_of_a_slab_atom_Å": 0.14, "wavenumbers_cm-1": "62 87 100 145 164 188 202 237 261 292 350 452 484 570 604 725 752 795 833 867 906 927 975 997 1003 1018 1044 1082 1105 1128 1156 1179 1188 1227 1250 1269 1276 1286 1351 1401 1410 1423 1433 1449 1479 2390 2395 2588 2827 2833 2848 2871 2943 2969 2976 2988 3010", "poses_and_their_eV_above_it_on_the_structures_mesh": [["H to 1 Mo (×3); C to 1 Mo (×2); C to 3 Mo", 0.0], ["C to 1 Mo (×2); C to 3 Mo; H to 1 Mo (×2)", 0.03], ["C to 1 Mo (×3); C to 3 Mo; H to 1 Mo (×3)", 0.11], ["C to 2 Mo (×2); C to 1 Mo (×2); H to 1 Mo (×2)", 0.15]], "structure_Å": "C1 0.00 0.00 3.31; H2 0.32 0.72 2.54; H3 0.63 0.17 4.20; H4 -1.04 0.24 3.57; C5 0.13 -1.43 2.82; H6 -0.72 -1.65 2.10; H7 -0.13 -2.13 3.65; C8 1.51 -1.80 2.29; C9 1.67 -3.24 1.82; H10 0.70 -3.82 2.02; C11 2.84 -3.86 2.60; H12 3.56 -4.54 2.02; H13 2.46 -4.55 3.37; C14 3.63 -2.67 3.19; H15 4.13 -2.94 4.13; H16 4.43 -2.38 2.48; C17 2.60 -1.55 3.35; H18 3.05 -0.55 3.28; H19 2.13 -1.64 4.35; Mo(s) -0.74 -1.53 0.01; Mo(s) 2.02 -1.58 0.14; Mo(s) 0.23 -4.14 0.03; Mo(s) 2.96 -4.14 0.07"}, "run_times": ["a search for a fragment's poses with the learned potential PET-MAD (83 atoms): 602 s on 16 vCPUs (Intel Xeon).", "relaxations with a learned potential, and not DFT (83 atoms): 14 s on one shared H100.", "rev-vdW-DF2 relaxation of a slab, 6 runs (64 to 83 atoms): 29 to 516 s each on 16 vCPUs (AMD EPYC, Intel Xeon).", "rev-vdW-DF2 single point on a slab, with a search for lower electronic states, 3 runs (64 to 83 atoms): 20 to 427 s each on 16 vCPUs (AMD EPYC, Intel Xeon).", "r²SCAN+rVV10 single point on a slab, with a search for lower electronic states, 2 runs (64 to 83 atoms): 160 to 166 s each on 16 vCPUs (AMD EPYC).", "optB88-vdW single point on a slab, with a search for lower electronic states, 2 runs (64 to 83 atoms): 41 to 86 s each on 16 vCPUs (AMD EPYC, Intel Xeon).", "RPBE single point on a slab, with a search for lower electronic states, 2 runs (64 to 83 atoms): 45 to 53 s each on 16 vCPUs (AMD EPYC).", "rev-vdW-DF2 force constants of an adsorbate by finite differences in the DFT code, 4 runs (83 atoms): 402 to 712 s each on 16 vCPUs (AMD EPYC, Intel Xeon)."]}